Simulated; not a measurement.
{"step": "SiH2I2* → SiH2I* + I*", "covered_by": "Pt*, 28 in the cell, or 17.7 a nm²", "face": "PtSi(011)", "about": "Part of a network of reactions for the thermal atomic layer deposition of PtSi on itself. The slab was cut from the crystal at rev-vdW-DF2's lattice (a = 5.657, b = 3.626, c = 5.967 Å), and is 8.2 Å thick, with its lowest 50% of atoms held and Si outermost. In rev-vdW-DF2 it had the lowest surface energy of 37 endings of 9 low-index faces that aren't polar, each in its smallest cell, at chemical potentials midway between those of the film's equilibria with its two neighbouring solids. In rev-vdW-DF2's tests of this slab with Cl, CO and an adatom, a finer k-mesh than the energies' moved an energy of adsorption by up to 0.02 eV (1.4%), and more held layers by 0.11 eV (9.7%), where the percentages are of those energies' mean size.", "method": "Plane-wave PAW DFT in our DFT code. rev-vdW-DF2 made the structures and vibrations, from starts that learned potentials proposed, and r²SCAN+rVV10, optB88-vdW and RPBE are single points on those structures. optB88-vdW is close kin to rev-vdW-DF2, so their agreement shows little. RPBE has no dispersion, so it binds large fragments too weakly, to the slab and to each other. A star marks what is adsorbed. Energies are electronic, with no zero-point energy unless they say so. PET-MAD ran with D3 dispersion. The slab is Pt48Si48, with its lowest 48 atoms held, in a cell of 1.58 nm² by 27.5 Å, with a dipole correction. Its k-mesh is 2×2 shifted for structures and 2×2 shifted for energies, which are extrapolated from a Gaussian smearing of 0.2 eV. Each energy had a search for lower electronic states. rev-vdW-DF2's also tested for a magnet, and the other methods have spin only where it found one. In a bond or a structure the slab's atoms are marked (s) and the layer's (l), and z is from the slab's highest atom under the layer alone. Atoms count as bonded within 1.22 times the sum of their covalent radii plus 0.1 Å, and hollows of different stacking aren't told apart. Wavenumbers are with the slab held still, so by the reduced mass the stretch of a bond to one of its atoms is too low, by up to about half where that atom is much the lighter. The layer is held still too, so the stretch of a heavy atom's bond to one of its light atoms can be several times too low. The layer serves as the surface. Its atoms stay near their places in the lowest arrangement found in which all touch the slab, and none of the slab's moves by over about 1.8 Å. Each energy is taken against that layer alone. Whatever the equation names is added to the whole layer. Whether such a layer would form, or last at a process's temperature, isn't tested here. Each reactant and product is at its lowest found, in a cell of its own with the whole layer. But SiH2I2* was sought by landing the free molecule, so a lower form may lie behind a barrier. A path may pass through such a form, and the values still count from the given one.", "the_layer_alone_in_rev-vdW-DF2": {"copies_by_their_bonds": {"Pt to 1 Si": 14, "Pt to 1 Pt and 2 Si": 4, "Pt to 2 Pt and 1 Si": 4, "Pt to 1 Pt and 1 Si": 4, "Pt to 3 Pt and 2 Si": 2}, "contacts_of_bonding_length_between_copies": {"Pt–Pt": 84}, "it_rebuilds_the_face": "It moves atoms of the slab by up to about 1.1 Å."}, "search": "The learned potential PET-MAD began 18 scans and 40 guesses with the bonds half made, and refined the lowest. DFT tried 2 of its lowest paths, and a lower one may exist. Moves between sites are taken to be faster than the step.", "known_errors": ["Against 15 barriers of small molecules on Ru, Rh, Ir and NiAl, derived from measurements (three are those of functionals that match molecular beams, one of them RPBE), the mean absolute error was 0.41 eV (46% of the mean size) in rev-vdW-DF2, 0.50 (55%) in r²SCAN+rVV10, 0.35 (39%) in optB88-vdW and 0.16 (18%) in RPBE. On average rev-vdW-DF2 put the 7 from the gas 0.56 eV (77%) too low, the 5 splittings on the surface 0.29 eV (31%) too low and the 3 recombinations 0.28 eV (22%) too high. In rev-vdW-DF2, 29 differences between them of over 0.2 eV (0.87 on average) were 58% off, and 86% had the right sign. So rev-vdW-DF2 missed our pass mark (0.2 eV and 25%, with differences under 50% off and 85% right in sign). RPBE met it. Trends between faces are barely tested. No measured case had a halogen, a precursor or a large ligand, or was on Mo or a silicide.", "That check is of clean faces. Among spectators only two values were checked, water's binding among O on Ru and CO's barrier to burning among O on Rh (with 0.44 of a layer, against the measured 0.5), and the mean absolute error was 0.18 eV (20% of the mean size) in rev-vdW-DF2, 0.33 (37%) in r²SCAN+rVV10, 0.18 (21%) in optB88-vdW and 0.27 (30%) in RPBE. These are too few for a pass.", "A lower arrangement may exist. A fragment that is no step's reactant has seldom had such a start.", "Of 161 random states and tops on covered faces, a search twice as long from another seed found one lower by over 0.1 eV for 29 (18%), by 1.12 eV at most, and only a higher one for 25. It found one for 1 of the 2 that had none.", "In 14 random cases with no spin in the narrower cells, VASP's r²SCAN+rVV10 gave the saddles' heights over their two ends within 0.008 eV of this program's on average (1.0% of their mean size), and 0.04 eV at worst."], "outcome": "The top is a saddle that was converged on DFT's forces, with a negative curvature along its mode. DFT relaxations from its two sides gave the structures before and after it. Those could stop at 0.05 eV/Å, so either may be a shelf and no true minimum. The saddle's mode hardly changes the reacting Si–I distance, so it's mainly another motion, such as a turn, a slide or an approach to the slab.", "top_above_the_reactants_eV": {"covered": {"rev-vdW-DF2": 0.14, "r²SCAN+rVV10": 0.12, "optB88-vdW": 0.17, "RPBE": 0.14, "range": "0.05 eV, 35% of their mean size (0.05 eV without RPBE)"}, "clean": {"rev-vdW-DF2": 0.1, "r²SCAN+rVV10": 0.08, "optB88-vdW": 0.15, "RPBE": 0.14}}, "top_above_the_free_molecule_eV": {"covered": {"rev-vdW-DF2": -1.21, "r²SCAN+rVV10": -1.37, "optB88-vdW": -1.26, "RPBE": 0.13, "range": "1.50 eV, 151% of their mean size (0.16 eV without RPBE)", "signs": "differ, but only by RPBE's"}, "clean": {"rev-vdW-DF2": -0.48, "r²SCAN+rVV10": -0.56, "optB88-vdW": -0.52, "RPBE": 0.42}}, "top_above_the_products_eV": {"covered": {"rev-vdW-DF2": 1.71, "r²SCAN+rVV10": 1.66, "optB88-vdW": 1.54, "RPBE": 1.83, "range": "0.29 eV, 17% of their mean size (0.17 eV without RPBE)"}, "clean": {"rev-vdW-DF2": 1.57, "r²SCAN+rVV10": 1.81, "optB88-vdW": 1.58, "RPBE": 1.7}}, "reaction_energy_eV": {"covered": {"rev-vdW-DF2": -1.57, "r²SCAN+rVV10": -1.55, "optB88-vdW": -1.37, "RPBE": -1.69, "range": "0.32 eV, 21% of their mean size (0.20 eV without RPBE)", "signs": "agree"}, "clean": {"rev-vdW-DF2": -1.48, "r²SCAN+rVV10": -1.73, "optB88-vdW": -1.43, "RPBE": -1.57}}, "rise_of_the_top_from_the_clean_face_eV": {"rev-vdW-DF2": -0.73, "r²SCAN+rVV10": -0.8, "optB88-vdW": -0.74, "RPBE": -0.29, "range": "0.51 eV, 80% of their mean size (0.07 eV without RPBE)", "signs": "agree"}, "rates": {"about": "By transition-state theory, at kT/h over the highest in free energy of the top and the two sides, with no tunnelling, diffusion or count of equivalent paths. Where two fragments meet, a constant is per site, and is to be multiplied by both coverages. The adsorbate's atoms vibrate harmonically on a rigid slab, with imaginary modes and those under 50 cm⁻¹ raised to that, which understates the entropy of what is loosely bound. They leave out the layer's own vibrations and the entropy of its arrangements.", "°C": [200, 300, 400], "forward": {"rev-vdW-DF2_zero_point_change_to_the_top_eV": 0.0, "rev-vdW-DF2_prefactor_over_the_top_at_300_°C_per_s": "1.4e+12", "log10_rate_constant_per_s": {"rev-vdW-DF2": [10.6, 10.9, 11.1], "r²SCAN+rVV10": [10.9, 11.1, 11.3], "optB88-vdW": [10.3, 10.7, 10.9], "RPBE": [10.6, 10.9, 11.1], "range": [0.6, 0.4, 0.4], "range_without_RPBE": [0.6, 0.4, 0.4]}}, "backward": {"rev-vdW-DF2_zero_point_change_to_the_top_eV": 0.0, "rev-vdW-DF2_prefactor_over_the_top_at_300_°C_per_s": "6.2e+12", "log10_rate_constant_per_s": {"rev-vdW-DF2": [-5.5, -2.3, 0.0], "r²SCAN+rVV10": [-5.0, -1.9, 0.3], "optB88-vdW": [-3.6, -0.7, 1.3], "RPBE": [-6.7, -3.3, -0.9], "range": [3.1, 2.6, 2.2], "range_without_RPBE": [1.9, 1.6, 1.3]}}, "from_the_gas": {"about": "Of an ideal gas that is trapped at every collision, and then either leaves or takes this step, on 15 sites a nm².", "collisions_per_site_and_s_at_10_Pa": [4800.0, 4400.0, 4000.0], "log10_chance_per_collision": {"rev-vdW-DF2": [0.0, 0.0, 0.0], "r²SCAN+rVV10": [0.0, 0.0, 0.0], "optB88-vdW": [0.0, 0.0, 0.0], "RPBE": [-6.3, -6.0, -5.7], "range": [6.3, 6.0, 5.7], "range_without_RPBE": [0.0, 0.0, 0.0]}}}, "in_rev-vdW-DF2": {"apart": {"SiH2I2*": "I to 1 Pt; H to 1 Pt; I to 2 Pt", "I*": "I to 3 Pt", "SiH2I*": "Si to 2 Pt; H to 1 Pt; I to 1 Pt"}, "along_the_path": {"before": {"eV_against_the_top_on_the_structures_mesh": -0.07, "parting_Si2–I5_Å": 2.47, "bonded": "I to 1 Pt (×2)"}, "top": {"eV_against_the_top_on_the_structures_mesh": 0.0, "parting_Si2–I5_Å": 2.52, "bonded": "I to 1 Pt (×2); H to 1 Pt"}, "after": {"eV_against_the_top_on_the_structures_mesh": -2.8, "parting_Si2–I5_Å": 4.83, "bonded": "I to 2 Pt (×2); Si to 5 Pt; H to 2 Pt"}}, "at_the_top": {"bonds_to_the_slab_Å": {"I1–Pt(l)": [2.71], "H3–Pt(l)": [1.98], "I5–Pt(l)": [2.77]}, "own_bonds_Å": {"I1–Si2": 2.51, "Si2–H3": 1.54, "Si2–H4": 1.5, "Si2–I5": 2.52}, "bader_charge_e": 0.39, "bader_charges_e": {"I1": -0.24, "Si2": 2.0, "H3": -0.52, "H4": -0.61, "I5": -0.23}, "work_function_eV": {"the_layer_alone": 5.58, "with_it": 4.92}, "wavenumbers_cm-1": "47i 17 30 50 70 93 98 260 329 426 542 682 826 1736 2113", "structure_Å": "I1 0.00 0.00 4.18; Si2 -2.15 -1.29 4.19; H3 -3.00 -0.85 2.98; H4 -2.81 -0.86 5.46; I5 -1.91 -3.78 4.47; Pt(l) 1.06 -1.43 2.14; Pt(l) -3.30 -0.10 1.18; Pt(l) -1.03 -3.14 1.92"}}, "notes": ["SiH2I2* is taken as it lands from the gas, with no full bond from its Si to the slab. A form with one may be much lower, and may be the one in which it lands on another face.", "Past the top further bonds part, to give SiH* + H* + 2 I*, so the path doesn't end at the equation's products."], "doubts": ["Some of these results are doubtful; see the notes after them."], "notes_on_the_results": {"doubts": ["In rev-vdW-DF2 2 of 5 starts of SiH2I2* didn't stay as they were. The lowest of those became SiHI* + H* + I*, 1.99 eV below the given state, which may be short-lived.", "On PET-MAD 71 of 112 starts of SiH2I2* broke up, so it may split as it lands. Its state is only the lowest that stayed whole.", "SiH2I* moves distant atoms of the slab or the layer by up to 0.72 Å, so its energy may include a change of the face itself.", "In rev-vdW-DF2 1 of 5 starts of SiH2I* didn't stay as they were. The lowest of those became SiH2* + I*, 0.50 eV below the given state, which may be short-lived."]}, "run_times": ["a search for a fragment's layers with the learned potential PET-MAD (128 atoms): 9,086 s on 16 vCPUs (AMD EPYC).", "anneals by molecular dynamics, and relaxations with a learned potential, and not DFT (124 atoms): 121 s on one shared H100.", "relaxations with a learned potential, and not DFT (124 atoms): 1 s on one shared H100.", "rev-vdW-DF2 relaxation of a slab in our DFT code, 5 runs (124 atoms): 193 to 484 s each on 16 vCPUs (AMD EPYC).", "rev-vdW-DF2 single point on a slab in our DFT code, with a search for lower electronic states, 4 runs (124 to 129 atoms): 82 to 1,051 s each on 16 vCPUs (AMD EPYC, Intel Xeon).", "a search for a fragment's poses with the learned potential PET-MAD (129 atoms): 1,286 s on 16 vCPUs (AMD EPYC).", "a search for a step's saddles with the learned potential PET-MAD (129 atoms): 3,967 s on 16 vCPUs (Intel Xeon).", "rev-vdW-DF2 search for a saddle and its ends in our DFT code, with the learned potential PET-MAD choosing the steps (129 atoms): 6,029 s on 16 vCPUs (Intel Xeon).", "r²SCAN+rVV10 single point on a slab in our DFT code, with a search for lower electronic states, 2 runs (124 to 129 atoms): 380 to 641 s each on 16 vCPUs (Intel Xeon).", "optB88-vdW single point on a slab in our DFT code, with a search for lower electronic states, 2 runs (124 to 129 atoms): 150 to 237 s each on 16 vCPUs (Intel Xeon).", "RPBE single point on a slab in our DFT code, with a search for lower electronic states, 2 runs (124 to 129 atoms): 61 to 66 s each on 16 vCPUs (AMD EPYC, Intel Xeon).", "rev-vdW-DF2 force constants of an adsorbate by finite differences in our DFT code (129 atoms): 1,067 s on 16 vCPUs (AMD EPYC)."]}